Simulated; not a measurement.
{"formula": "CdZnGe2P4", "space_group": "I-4", "property": "lattice thermal conductivity", "of": {"temperature_K": 600}, "method": {"name": "the phonons' Boltzmann equation with three-phonon, four-phonon and isotope scattering, and wave-like tunnelling between branches, on forces from r²SCAN", "program": "Our DFT code, phono3py 4.13 and FourPhonon 1.3, with our own scripts for the force constants", "known_error": "In our test of r²SCAN near 300 K on 44 crystals that are bonded in three dimensions, it lay typically 13% above single crystals' measured values and 50% above polycrystals', and one in ten was off by a factor of 2."}, "notes": ["Cd and Zn are ordered here on sites with like surroundings, over which a real sample may mix them at random. The conductivity is the ordered model's. Scattering by disorder is left out, so the disordered alloy's may be several times lower, above all where it mixes unlike masses.", "The conductivity is a mean over directions, for the perfect lattice as it is at 0 K, whether or not that survives to this temperature.", "The force constants were fitted to the forces in 178 randomly displaced supercells, with Born charges found by perturbation theory in our DFT code with r²SCAN.", "The strongest bonds set the cubic forces' share, which says little of a loosely held atom.", "The carriers' medians are weighted by the heat that each mode carries, and that of the free path needn't be the product of the other two. These medians follow whichever modes still carry the heat, so more scattering can raise them.", "Branches are counted from the lowest at each wavevector.", "The phonons' mesh has 1,210 wavevectors, and a listed mode's share of the heat is that of all its equivalent wavevectors together. The modes nearest Γ also stand for the longer waves that the mesh misses, so their shares, and those of the lowest frequencies, depend on the mesh. The four-phonon rates are sampled at random, so the lifetime and share of a mode that is scattered mostly that way can be far off.", "Tunnelling between branches is in the conductivity, and is left out of the shares of the heat and of the medians.", "The grains' walls are taken to scatter every phonon. The values by axis within one grain have the bulk crystal's tunnelling.", "An element's sites are numbered in the order in which the structure lists them.", "Wavevectors q are in the reciprocal axes of the conventional cell.", "The remaining notes are on the crystal's structure and ground state.", "The gap in r²SCAN is typically 20 to 30% too narrow, by our tests."], "structure": {"cell": {"a": 5.594, "c": 10.817}, "sites": [["Cd", "2a", 0, 0, 0], ["Zn", "2c", 0, 0.5, 0.25], ["Ge", "2b", 0, 0, 0.5], ["Ge", "2d", 0, 0.5, 0.75], ["P", "8g", 0.2311, 0.2379, 0.6302]], "relaxed_in": "r²SCAN", "starting_structure": "a calculated one from the Open Quantum Materials Database"}, "values": {"conductivity_W_per_m_K": 8.7, "conductivity_by_axis_W_per_m_K": {"a": 8.7, "b": 8.7, "c": 8.6}, "isotopically_pure_conductivity_W_per_m_K": 8.9, "conductivity_in_100_nm_grains_W_per_m_K": 3.9, "conductivity_by_axis_within_one_100_nm_grain_W_per_m_K": {"a": 4.0, "b": 4.0, "c": 3.6}, "frequency_below_which_heat_is_carried_in_100_nm_grains_cm-1": {"50%": 61, "90%": 144}, "percent_of_heat_by_the_lowest_three_branches_in_100_nm_grains": 67, "lattice_thermal_diffusivity_mm2_per_s": 4.6, "isochoric_heat_capacity_MJ_per_m3_K": 1.9, "heat_carriers": {"median_free_path_nm": 170, "median_speed_km_per_s": 2.8, "median_lifetime_ps": 56, "percent_of_heat_capacity_that_carries_half_the_heat": 0.49}, "frequency_below_which_heat_is_carried_cm-1": {"50%": 44, "90%": 113}, "percent_of_heat_by_frequency_cm-1": {"0 to 40": 40, "40 to 60": 33, "60 to 80": 12, "80 to 100": 4, "100 to 120": 3, "120 to 140": 3, "140 to 160": 3, "over 160": 3}, "percent_of_heat_by_branch": {"1": 31, "2": 28, "3": 25, "4": 2, "5": 2, "6": 1, "7 to 24": 11}, "modes_that_carry_the_most_heat": [{"branch": 3, "at": "q = (1/11, 0, 0)", "equivalent_wavevectors": 4, "frequency_cm-1": 29, "speed_km_per_s": 5.2, "lifetime_ps": 140, "percent_of_heat": 6.4}, {"branch": 3, "at": "q = (1/11, 0, 1/5)", "equivalent_wavevectors": 8, "frequency_cm-1": 46, "speed_km_per_s": 5.2, "lifetime_ps": 58, "percent_of_heat": 4.9}, {"branch": 1, "at": "q = (1/11, 0, 1/5)", "equivalent_wavevectors": 8, "frequency_cm-1": 21, "speed_km_per_s": 2.5, "lifetime_ps": 200, "percent_of_heat": 3.9}, {"branch": 3, "at": "q = (0, 0, 1/5)", "equivalent_wavevectors": 2, "frequency_cm-1": 31, "speed_km_per_s": 5.0, "lifetime_ps": 140, "percent_of_heat": 3.3}, {"branch": 2, "at": "q = (1/11, 0, 0)", "equivalent_wavevectors": 4, "frequency_cm-1": 20, "speed_km_per_s": 3.5, "lifetime_ps": 140, "percent_of_heat": 2.9}, {"branch": 3, "at": "q = (1/11, 1/11, 0)", "equivalent_wavevectors": 4, "frequency_cm-1": 43, "speed_km_per_s": 5.3, "lifetime_ps": 60, "percent_of_heat": 2.5}, {"branch": 3, "at": "q = (1/11, 1/11, 1/5)", "equivalent_wavevectors": 8, "frequency_cm-1": 57, "speed_km_per_s": 5.2, "lifetime_ps": 33, "percent_of_heat": 2.4}, {"branch": 2, "at": "q = (1/11, 0, 1/5)", "equivalent_wavevectors": 8, "frequency_cm-1": 30, "speed_km_per_s": 3.5, "lifetime_ps": 60, "percent_of_heat": 2.2}], "heat_capacity_weighted_anharmonic_linewidth_percent_of_frequency": 1.5, "cubic_forces_at_classical_thermal_displacements_percent_of_harmonic": 23, "four_phonon_percent_of_heat_carrying_phonons_scattering": 17, "tunnelling_percent_of_conductivity": 2}, "ground_state": {"method": "r²SCAN", "program": "our DFT code", "energy_above_hull_meV_per_atom": 12, "magnetic_order": "none"}, "repeats": [{"of": "the phonons' Boltzmann equation", "report": ["Lattice thermal conductivity at 600 K: 8.69 W/(m K), as a mean over directions. phono3py solved the phonons' Boltzmann equation with three-phonon and isotope scattering, and FourPhonon's rates of four-phonon scattering. The force constants were fitted to the forces of VASP's r²SCAN in 178 randomly displaced supercells, with Born charges found by perturbation theory in our DFT code with r²SCAN. VASP repeated the displaced supercells, on our DFT code's structure, and its restoring forces differ by 0.7%. The whole fit was made again, to its forces alone.", "It is 8.70 in the plane of a and b, and 8.66 along c.", "The heat capacity is 1.90 MJ/(m³ K). In displacements as large as classical thermal motion's, the cubic forces are 23% of the harmonic ones. The strongest bonds set that figure, which says little of a loosely held atom. Over all the modes, most of which carry little heat, the phonons' widths are on average 1.5% of their frequencies. Four-phonon collisions make 17% of the scattering of those that carry the heat.", "Half of the heat is carried by phonons below 44 cm⁻¹, and nine tenths below 113, in a spectrum that reaches 398 and whose widest gap runs from 232 to 287. Half is carried by free paths of over 150 nm, in modes that hold 0.49% of the heat capacity. Half is carried by phonons that are faster than 2.8 km/s, and half by those that live longer than 55 ps. These medians follow whichever modes still carry the heat, so more scattering can raise them.", "It would be 21% higher without four-phonon scattering, 3% higher with one isotope of each element, and 1% lower by relaxation times, which treat every collision as resisting the flow. Tunnelling between modes gives 2% of it, or 0.14 W/(m K), which is left out of the shares of the heat above. Our own correction for the longest sound waves, which phono3py's mesh samples poorly, gives 15% of it. In grains of 100 nm, whose walls scatter every phonon, it is 3.91 W/(m K), or 45% as much. Tunnelling isn't calculated again for the mean values without four-phonon scattering, with one isotope of each element and in grains, but is held at 0.14 W/(m K).", "Any Born charges are our DFT code's, and the same programs solved the Boltzmann equation for both."], "run_times": {"this_calculation": ["phono3py and FourPhonon, phonon Boltzmann transport with three-phonon scattering and randomly sampled four-phonon processes, after a fit of force constants to given forces (8 atoms, 1,210 three-phonon q-points): 3.1 min on 16 vCPUs (AMD EPYC)."]}}], "notes_on_the_results": {"notes": ["The conductivity would be 22% higher without four-phonon scattering, and 1% lower in the relaxation-time approximation.", "Our own correction for the longest sound waves, which phono3py's mesh samples poorly, gives 15% of the conductivity.", "Tunnelling isn't calculated again for the mean values without four-phonon scattering, with one isotope of each element and in grains, but is held at 0.14 W/(m K).", "By the fitted force constants, the lowest optical mode at Γ is 80 cm⁻¹, moving the atoms mostly perpendicular to c, with 45% of its kinetic energy on Cd, 26% on Zn, 17% on P and 12% on Ge (11% on Ge2); and the lowest mode of the waves that double the cell, at q = (1/2, 1/2, 0), is 62 cm⁻¹, moving the atoms mostly perpendicular to c, with 67% of its kinetic energy on Cd, 17% on P and 13% on Ge (13% on Ge1).", "A separate calculation of its harmonic spectrum, by frozen waves, found no imaginary mode at its own wavevectors."]}, "run_times": {"this_property": ["Our DFT code, r²SCAN single point, 48 runs: from 7 s (40 atoms, 9 k-points) to 22 s (40 atoms, 24 k-points) on 16 vCPUs (AMD EPYC), summing to 9.0 min.", "Our DFT code, r²SCAN single point, 134 runs: from 12 s (24 atoms, 12 k-points) to 34 s (32 atoms, 12 k-points) on 4 vCPUs (AMD EPYC), summing to 50 min.", "Our DFT code, r²SCAN DFPT permittivity and Born charges with their ground state (8 atoms, 128 k-points, 9×9×9 k-mesh for the density and further k-points of its own for the field's response): 1.7 min on 16 vCPUs (AMD EPYC).", "phono3py and FourPhonon, phonon Boltzmann transport with three-phonon scattering and randomly sampled four-phonon processes, after a fit of force constants to given forces (8 atoms, 1,210 three-phonon q-points): 2.0 min on 16 vCPUs (AMD EPYC)."]}}